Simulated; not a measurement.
{"series": "Exchange of hydroxide, oxide or water for HF, to give M(IV) with 2 × fluoride, at a net charge of −2", "what_changes": "the element M", "about": "These values are gathered from the members' own records, and the series may have further members that aren't given here. A pair of members is compared in the methods that have both. The methods disagree on it if two put it in opposite orders, each by more than any stated margin, and it's otherwise too close to tell if one is within that margin. Signs are counted likewise. A percentage is null where the mean size is within the margin. Agreement between methods doesn't show that they're right.", "quantities": [{"quantity": "log₁₀ K of exchange, with 12 outer waters", "methods_and_checks": ["Single points in def2-TZVPD and SMD water, with any CCSD(T) in a local approximation (DLPNO) and near its basis limit, on B3LYP-D4's structures and vibrations of the lowest forms that a learned potential proposed, at 25 °C. Any CCSD(T) has ωB97M-V's outer waters. All methods share their arrangements, which scatter by about 6 kJ/mol a solute, so small differences between members may be chance. We found too few measured constants of this sort to check it. As a rough guide, this is the check of our binding constants. Against 553 binding constants that were measured, or follow from measured constants, ωB97M-V's values with 12 outer waters were 2.5 powers of ten off on average (50% of their mean size), with a mean error of +1.8.", {"for": ["Ti"], "about": "The local approximation can err more for a metal's oxo ions than for other species. On seven such reactions it was within 0.04 eV of canonical CCSD(T) for four, and off by 1.0, 2.2 and 2.3 powers of ten for the rest, the last being for HMnO₄'s pKa with no outer waters, which it puts at −2.0 against the canonical −4.3 (about 50% off)."}], "members": [{"member": "Si", "note": "[SiO₂F(OH)]²⁻ + HF ⇌ [SiO₂F₂]²⁻ + H₂O.", "ωB97M-V": 6.0, "PBE0-D3(BJ)": 4.6, "r²SCAN-D4": 4.3, "CCSD(T)": 5.9}, {"member": "Ti", "note": "[TiOF(OH)₃]²⁻ + HF ⇌ [TiOF₂(OH)₂]²⁻ + H₂O.", "ωB97M-V": 8.9, "PBE0-D3(BJ)": 7.6, "r²SCAN-D4": 7.5, "CCSD(T)": 8.4}, {"member": "Ge", "note": "[GeF(OH)₅]²⁻ + HF ⇌ [GeF₂(OH)₄]²⁻ + H₂O.", "ωB97M-V": 6.2, "PBE0-D3(BJ)": 5.8, "r²SCAN-D4": 4.7, "CCSD(T)": 5.6}, {"member": "Sn", "note": "[SnF(OH)₅]²⁻ + HF ⇌ [SnF₂(OH)₄]²⁻ + H₂O.", "ωB97M-V": 6.8, "PBE0-D3(BJ)": 5.4, "r²SCAN-D4": 5.0, "CCSD(T)": 6.4}, {"member": "Hf", "note": "[HfF(OH)₅]²⁻ + HF ⇌ [HfF₂(OH)₄]²⁻ + H₂O.", "ωB97M-V": 7.9, "PBE0-D3(BJ)": 7.8, "r²SCAN-D4": 6.6, "CCSD(T)": 7.6}], "agreement": {"margin": 0.5, "all methods": {"on_each_member's_sign": {"agree": 5, "disagree": 0}, "on_each_pair's_order": {"agree": 6, "disagree": 0, "too_close_to_tell": 4}}, "PBE0-D3(BJ) against ωB97M-V": {"on_each_member's_sign": {"agree": 5, "disagree": 0}, "on_each_pair's_order": {"agree": 7, "disagree": 0, "too_close_to_tell": 3}, "mean_difference": -0.92, "mean_absolute_difference_as_percent_of_the_mean_size": 12.8, "mean_absolute_difference_in_changes_between_members_as_percent_of_their_mean_size": 48.0}, "r²SCAN-D4 against ωB97M-V": {"on_each_member's_sign": {"agree": 5, "disagree": 0}, "on_each_pair's_order": {"agree": 8, "disagree": 0, "too_close_to_tell": 2}, "mean_difference": -1.54, "mean_absolute_difference_as_percent_of_the_mean_size": 21.5, "mean_absolute_difference_in_changes_between_members_as_percent_of_their_mean_size": 17.3}, "CCSD(T) against ωB97M-V": {"on_each_member's_sign": {"agree": 5, "disagree": 0}, "on_each_pair's_order": {"agree": 8, "disagree": 0, "too_close_to_tell": 2}, "mean_difference": -0.38, "mean_absolute_difference_as_percent_of_the_mean_size": 5.3, "mean_absolute_difference_in_changes_between_members_as_percent_of_their_mean_size": 16.0}}}, {"quantity": "log₁₀ K of exchange, with no outer waters", "methods_and_checks": ["Single points in def2-TZVPD and SMD water, with any CCSD(T) in a local approximation (DLPNO) and near its basis limit, on B3LYP-D4's structures and vibrations of the lowest forms that a learned potential proposed, at 25 °C. Each species' form was chosen by ωB97M-V, allowing for outer waters, and so needn't be its lowest without them, or in another method. We found too few measured constants of this sort to check it. As a rough guide, this is the check of our binding constants. Against 553 binding constants that were measured, or follow from measured constants, ωB97M-V's values with no outer waters were 9.3 powers of ten off on average (185% of their mean size), with a mean error of +9.3.", {"for": ["Ti"], "about": "The local approximation can err more for a metal's oxo ions than for other species. On seven such reactions it was within 0.04 eV of canonical CCSD(T) for four, and off by 1.0, 2.2 and 2.3 powers of ten for the rest, the last being for HMnO₄'s pKa with no outer waters, which it puts at −2.0 against the canonical −4.3 (about 50% off)."}], "members": [{"member": "Si", "note": "[SiO₂F(OH)]²⁻ + HF ⇌ [SiO₂F₂]²⁻ + H₂O.", "ωB97M-V": 9.3, "PBE0-D3(BJ)": 9.2, "r²SCAN-D4": 9.6, "LC-ωPBE-D3(BJ)": 9.2, "CCSD(T)": 9.2}, {"member": "Ti", "note": "[TiOF(OH)₃]²⁻ + HF ⇌ [TiOF₂(OH)₂]²⁻ + H₂O.", "ωB97M-V": 12.1, "PBE0-D3(BJ)": 12.0, "r²SCAN-D4": 12.4, "LC-ωPBE-D3(BJ)": 12.7, "CCSD(T)": 11.5}, {"member": "Ge", "note": "[GeF(OH)₅]²⁻ + HF ⇌ [GeF₂(OH)₄]²⁻ + H₂O.", "ωB97M-V": 10.9, "PBE0-D3(BJ)": 10.8, "r²SCAN-D4": 11.2, "LC-ωPBE-D3(BJ)": 11.2, "CCSD(T)": 10.4}, {"member": "Sn", "note": "[SnF(OH)₅]²⁻ + HF ⇌ [SnF₂(OH)₄]²⁻ + H₂O.", "ωB97M-V": 10.6, "PBE0-D3(BJ)": 10.5, "r²SCAN-D4": 10.9, "LC-ωPBE-D3(BJ)": 11.0, "CCSD(T)": 10.2}, {"member": "Hf", "note": "[HfF(OH)₅]²⁻ + HF ⇌ [HfF₂(OH)₄]²⁻ + H₂O.", "ωB97M-V": 13.4, "PBE0-D3(BJ)": 13.5, "r²SCAN-D4": 13.9, "LC-ωPBE-D3(BJ)": 13.9, "CCSD(T)": 13.2}], "agreement": {"margin": 0.5, "all methods": {"on_each_member's_sign": {"agree": 5, "disagree": 0}, "on_each_pair's_order": {"agree": 9, "disagree": 0, "too_close_to_tell": 1}}, "PBE0-D3(BJ) against ωB97M-V": {"on_each_member's_sign": {"agree": 5, "disagree": 0}, "on_each_pair's_order": {"agree": 9, "disagree": 0, "too_close_to_tell": 1}, "mean_difference": -0.06, "mean_absolute_difference_as_percent_of_the_mean_size": 0.9, "mean_absolute_difference_in_changes_between_members_as_percent_of_their_mean_size": 4.1}, "r²SCAN-D4 against ωB97M-V": {"on_each_member's_sign": {"agree": 5, "disagree": 0}, "on_each_pair's_order": {"agree": 9, "disagree": 0, "too_close_to_tell": 1}, "mean_difference": 0.34, "mean_absolute_difference_as_percent_of_the_mean_size": 3.0, "mean_absolute_difference_in_changes_between_members_as_percent_of_their_mean_size": 4.1}, "LC-ωPBE-D3(BJ) against ωB97M-V": {"on_each_member's_sign": {"agree": 5, "disagree": 0}, "on_each_pair's_order": {"agree": 9, "disagree": 0, "too_close_to_tell": 1}, "mean_difference": 0.34, "mean_absolute_difference_as_percent_of_the_mean_size": 3.4, "mean_absolute_difference_in_changes_between_members_as_percent_of_their_mean_size": 16.5}, "CCSD(T) against ωB97M-V": {"on_each_member's_sign": {"agree": 5, "disagree": 0}, "on_each_pair's_order": {"agree": 9, "disagree": 0, "too_close_to_tell": 1}, "mean_difference": -0.36, "mean_absolute_difference_as_percent_of_the_mean_size": 3.2, "mean_absolute_difference_in_changes_between_members_as_percent_of_their_mean_size": 13.4}}}, {"quantity": "the product's shortest bond from the centre to that ligand, in Å", "methods_and_checks": ["B3LYP-D4 in C-PCM water, with no outer waters. Each species' form was chosen by ωB97M-V, allowing for outer waters, and so needn't be its lowest without them, or in another method."], "members": [{"member": "Si", "note": "In [SiO₂F₂]²⁻.", "B3LYP-D4": 1.671}, {"member": "Ti", "note": "In [TiOF₂(OH)₂]²⁻.", "B3LYP-D4": 1.924}, {"member": "Ge", "note": "In [GeF₂(OH)₄]²⁻.", "B3LYP-D4": 1.88}, {"member": "Sn", "note": "In [SnF₂(OH)₄]²⁻.", "B3LYP-D4": 2.06}, {"member": "Hf", "note": "In [HfF₂(OH)₄]²⁻.", "B3LYP-D4": 2.068}]}]}